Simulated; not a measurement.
{"material": "amorphous SiO₂/largely crystalline HfO₂ with an oxide layer of 75% Be and 25% Ta", "family": "dipole layers between amorphous silica and largely crystalline hafnia", "design": {"dopant": "Be", "codopant": "Ta", "share": 25}, "added_cations_1e14_per_cm2": {"Be": 5.44, "Ta": 1.81}, "method": "Learned potentials made this structure. NEP89 quenched the two films, and PET-MAD relaxed them, and then, with every mass set to 25 u, melted the middle of the stack at 5000 K, held it at 3200 K for 4.5 ps, cooled it to 1400 K in 9 ps and then to 100 K, and relaxed it. r²SCAN at 500 eV (PAW, Γ point, dipole correction) then relaxed it for up to 12 steps, towards 0.12 eV/Å. Atoms tagged 0 stayed where the potentials put them, and those tagged 2 moved as one body. The undoped stacks' and crystalline oxides' values were calculated beforehand in the DFT code, with the same PAW files. A threshold shift is the vacuum step of a blank, which is the same stack with a layer of HfO₂, less this stack's.", "check_against_measurements": "This method missed its check: for six elements, differences between mean shifts were 0.32 V off, where 0.25 was allowed and predicting no change gives 0.44. That supports a large change's direction, and not its size. The other quantities are unchecked. No measured shift was compared for Be.", "limits": "There is no silicon channel, gate metal or fixed charge, and the layer was put at the interface by hand. The potentials have no explicit long-range electrostatics. PET-MAD's energies favour large dipoles more than r²SCAN's do, so it probably exaggerates differences between layers. The slab's free faces can set its gap. The melt's height is fixed by an assumed volume for each oxide, which the added thickness mostly repeats.", "note": "This is one small glass. Its step scatters from glass to glass by 0.6 to 1.2 V, depending on the layer, so only the mean of many is a prediction. A state's shares are as the DFT code divides it among the atoms, and another division would give other shares.", "zero_of_the_shifts": "The blank only adds HfO₂ to HfO₂, which should shift nothing, yet its vacuum step lies 0.26 ± 0.05 V from that of the stack with no layer, for an unknown cause. So the zero of these shifts is unsure by about that much, and those from the blank were mostly more negative than the measured ones.", "threshold_shift_of_all_cells_V": {"mean": 0.172, "standard_error": 0.075, "cells": 128, "mean_from_the_stack_with_no_layer": 0.437}, "r2SCAN": {"vacuum_step_hafnia_less_silica_eV": -1.872, "slab_gap_eV": 3.749, "highest_filled_state_shares": {"O": 0.93, "Si": 0.02, "Hf": 0.03, "Be": 0.02, "Ta": 0.0}, "lowest_empty_state_shares": {"O": 0.33, "Si": 0.0, "Hf": 0.13, "Be": 0.01, "Ta": 0.53}, "threshold_shift_V": 0.323, "largest_force_left_eV_per_angstrom": 0.066, "dopants": {"Be": {"effective_coordination_number": 2.96, "oxygen_bond_angstrom": 1.547, "share_of_its_oxygens_on_Si": 0.47, "share_of_its_oxygens_on_Hf": 0.6}, "Ta": {"effective_coordination_number": 6.31, "oxygen_bond_angstrom": 2.021, "share_of_its_oxygens_on_Si": 0.0, "share_of_its_oxygens_on_Hf": 0.92}}, "Si_O_Si_bridges": 43, "oxygens_on_one_Si": 10, "O_O_bonds": 0}, "structure_from_the_learned_potentials": {"cell_angstrom": [10.5, 10.5, 28.0], "elements": "O O Si O O O O O O O Si O O O Si Si O O Si Si O O Si Si O O Si O Si Si O Si Si Si Si Si O Si Si O Si O Si O O O O O Si O O O O O O Si O O O O O O O Si O O Si O O O O O Hf O O Hf O O O O O Hf Hf Hf O Hf O O O O Hf O O O Hf O O Hf Hf O O O O O O O Hf O O O Hf Hf Hf O O O O O O O O Hf O O O Hf Hf Hf O Hf O Hf O O Hf O O O O Hf Hf Hf O O O O O Be O O Ta Be O O Be Ta O O Be O Be O Be", "tags": "0101110100101101000010010111110001110000000001010000111101111101111110002112122122111122222122111122112112122111211221212211211212222112112212211111111111111111111", "positions_angstrom": [[8.918, 8.432, 8.296], [4.045, 1.381, 11.261], [9.775, 1.052, 7.062], [8.117, 10.25, 9.911], [9.854, 8.444, 10.876], [5.685, 9.937, 10.633], [4.837, 8.443, 7.894], [1.232, 7.171, 12.41], [6.283, 1.078, 8.51], [0.777, 1.049, 6.475], [6.388, 6.694, 10.94], [5.702, 6.305, 5.466], [0.737, 0.319, 10.91], [5.086, 6.665, 9.923], [7.134, 6.383, 6.338], [0.083, 0.557, 12.364], [3.78, 4.45, 5.211], [2.109, 9.531, 5.35], [1.842, 8.138, 6.191], [5.511, 2.351, 7.864], [5.909, 6.804, 12.445], [2.535, 3.349, 7.164], [4.111, 5.93, 5.861], [8.631, 4.547, 10.429], [6.579, 3.515, 7.641], [0.292, 9.545, 13.114], [0.58, 1.428, 9.747], [7.309, 5.399, 10.656], [10.339, 8.011, 12.358], [8.595, 8.698, 9.862], [4.159, 5.885, 7.485], [8.142, 3.76, 7.363], [2.794, 3.078, 8.734], [1.927, 1.767, 14.457], [0.907, 4.258, 10.765], [1.577, 5.82, 13.307], [8.94, 2.442, 6.763], [2.239, 0.499, 6.048], [9.228, 8.556, 6.705], [8.087, 7.658, 5.936], [5.133, 6.892, 8.328], [8.111, 5.044, 6.338], [3.501, 2.99, 5.9], [4.367, 2.756, 8.933], [4.866, 2.257, 6.39], [0.24, 2.786, 10.559], [2.849, 6.98, 5.542], [8.521, 3.466, 11.658], [3.508, 9.333, 8.223], [3.264, 0.193, 7.329], [6.653, 6.576, 7.88], [2.259, 8.384, 7.76], [7.364, 7.874, 10.428], [5.02, 3.74, 12.171], [1.205, 2.128, 15.838], [4.165, 10.291, 11.132], [0.204, 7.961, 6.248], [2.154, 4.256, 9.687], [6.736, 1.807, 10.904], [1.403, 4.556, 12.271], [3.985, 9.708, 12.65], [0.85, 1.661, 13.245], [8.663, 4.085, 8.874], [6.695, 0.458, 9.944], [3.353, 9.667, 9.819], [10.115, 5.254, 10.564], [7.871, 2.066, 12.119], [1.985, 1.714, 9.049], [3.839, 9.009, 16.537], [9.102, 10.183, 6.453], [2.8, 1.732, 5.117], [9.939, 0.973, 8.682], [10.308, 8.075, 22.456], [5.106, 0.068, 19.184], [8.165, 1.928, 15.727], [6.807, 2.827, 22.458], [1.84, 3.152, 18.428], [1.56, 4.12, 22.83], [3.308, 1.352, 21.069], [6.755, 10.364, 17.287], [10.306, 9.326, 20.872], [3.308, 2.826, 22.456], [4.28, 9.969, 14.634], [10.265, 9.041, 18.644], [9.037, 0.932, 12.206], [1.267, 6.886, 16.46], [8.558, 1.681, 22.883], [3.308, 6.603, 21.071], [6.809, 6.602, 21.07], [8.556, 9.37, 22.83], [8.558, 5.49, 21.358], [8.581, 7.755, 18.932], [10.308, 6.604, 21.067], [1.556, 1.679, 22.881], [1.258, 1.391, 17.65], [6.965, 1.909, 13.384], [1.64, 8.135, 18.155], [0.009, 4.168, 18.785], [3.308, 8.076, 22.458], [5.057, 1.68, 22.882], [6.921, 7.639, 17.116], [0.498, 5.822, 14.585], [10.307, 1.353, 21.07], [1.444, 10.451, 19.231], [5.436, 8.372, 14.74], [5.058, 6.93, 22.882], [4.518, 4.196, 13.927], [6.807, 9.325, 20.874], [10.307, 4.077, 20.876], [8.339, 5.95, 15.415], [6.821, 8.974, 18.758], [8.498, 1.082, 17.367], [6.809, 8.075, 22.457], [4.915, 8.053, 18.622], [6.257, 3.728, 14.979], [5.053, 4.121, 22.831], [8.554, 4.122, 22.832], [3.222, 2.679, 14.237], [6.808, 1.353, 21.071], [10.308, 5.391, 17.238], [8.56, 6.929, 22.883], [5.058, 0.24, 21.357], [10.266, 10.46, 17.188], [1.566, 5.454, 19.294], [3.307, 4.076, 20.872], [3.286, 4.609, 18.585], [6.584, 4.053, 18.747], [1.556, 0.24, 21.355], [5.067, 5.291, 19.276], [5.057, 5.49, 21.358], [5.057, 9.37, 22.831], [8.556, 0.241, 21.357], [6.807, 4.075, 20.874], [1.644, 8.185, 15.122], [3.282, 9.342, 18.579], [1.556, 9.37, 22.828], [4.691, 3.115, 17.944], [8.524, 5.05, 19.091], [3.308, 9.324, 20.873], [10.308, 2.826, 22.458], [4.973, 7.329, 16.555], [1.557, 5.49, 21.358], [1.556, 6.93, 22.883], [6.938, 5.108, 17.144], [2.306, 0.136, 14.639], [8.558, 10.328, 19.209], [5.072, 1.001, 15.682], [9.459, 6.328, 14.391], [9.909, 2.358, 18.213], [9.236, 7.322, 13.264], [5.208, 1.246, 17.547], [1.353, 9.415, 14.351], [5.533, 5.995, 15.008], [9.911, 7.782, 16.86], [6.821, 5.098, 15.508], [8.531, 6.42, 17.357], [3.06, 5.67, 13.901], [6.927, 2.154, 18.282], [5.725, 7.108, 13.878], [3.267, 0.767, 17.658], [5.1, 2.423, 11.462], [3.237, 6.002, 17.052], [7.119, 2.47, 14.77]]}, "structure_after_r2SCAN": {"cell_angstrom": [10.5, 10.5, 28.0], "elements": "O O Si O O O O O O O Si O O O Si Si O O Si Si O O Si Si O O Si O Si Si O Si Si Si Si Si O Si Si O Si O Si O O O O O Si O O O O O O Si O O O O O O O Si O O Si O O O O O Hf O O Hf O O O O O Hf Hf Hf O Hf O O O O Hf O O O Hf O O Hf Hf O O O O O O O Hf O O O Hf Hf Hf O O O O O O O O Hf O O O Hf Hf Hf O Hf O Hf O O Hf O O O O Hf Hf Hf O O O O O Be O O Ta Be O O Be Ta O O Be O Be O Be", "tags": "0101110100101101000010010111110001110000000001010000111101111101111110002112122122111122222122111122112112122111211221212211211212222112112212211111111111111111111", "positions_angstrom": [[8.918, 8.432, 8.296], [4.017, 1.38, 11.254], [9.775, 1.052, 7.062], [8.093, 10.248, 9.901], [9.842, 8.45, 10.824], [5.657, 9.948, 10.641], [4.837, 8.443, 7.894], [1.195, 7.171, 12.341], [6.283, 1.078, 8.51], [0.777, 1.049, 6.475], [6.375, 6.682, 10.91], [5.702, 6.305, 5.466], [0.717, 0.305, 10.879], [5.066, 6.647, 9.914], [7.134, 6.383, 6.338], [0.023, 0.544, 12.307], [3.78, 4.45, 5.211], [2.109, 9.531, 5.35], [1.842, 8.138, 6.191], [5.511, 2.351, 7.864], [5.89, 6.799, 12.406], [2.535, 3.349, 7.164], [4.111, 5.93, 5.861], [8.616, 4.532, 10.428], [6.579, 3.515, 7.641], [0.226, 9.542, 13.067], [0.584, 1.428, 9.729], [7.303, 5.393, 10.648], [10.304, 8.011, 12.302], [8.568, 8.7, 9.842], [4.159, 5.885, 7.485], [8.142, 3.76, 7.363], [2.794, 3.078, 8.734], [1.867, 1.788, 14.355], [0.884, 4.252, 10.731], [1.53, 5.825, 13.234], [8.94, 2.442, 6.763], [2.239, 0.499, 6.048], [9.228, 8.556, 6.705], [8.087, 7.658, 5.936], [5.133, 6.892, 8.328], [8.111, 5.044, 6.338], [3.501, 2.99, 5.9], [4.367, 2.756, 8.933], [4.866, 2.257, 6.39], [0.214, 2.784, 10.528], [2.849, 6.98, 5.542], [8.495, 3.456, 11.666], [3.508, 9.333, 8.223], [3.264, 0.193, 7.329], [6.653, 6.576, 7.88], [2.259, 8.384, 7.76], [7.338, 7.872, 10.4], [4.973, 3.782, 12.055], [1.131, 2.206, 15.713], [4.122, 10.295, 11.104], [0.204, 7.961, 6.248], [2.134, 4.262, 9.66], [6.706, 1.83, 10.85], [1.394, 4.539, 12.232], [3.872, 9.669, 12.588], [0.784, 1.671, 13.157], [8.663, 4.085, 8.874], [6.672, 0.453, 9.938], [3.323, 9.665, 9.806], [10.092, 5.25, 10.567], [7.819, 2.055, 12.082], [1.996, 1.711, 9.054], [3.722, 8.987, 16.412], [9.102, 10.183, 6.453], [2.8, 1.732, 5.117], [9.939, 0.973, 8.682], [10.182, 8.041, 22.277], [5.0, 0.046, 19.017], [8.104, 1.995, 15.6], [6.681, 2.793, 22.28], [1.716, 3.119, 18.294], [1.434, 4.086, 22.651], [3.181, 1.318, 20.89], [6.649, 10.34, 17.114], [10.18, 9.292, 20.694], [3.182, 2.791, 22.277], [4.186, 9.945, 14.549], [10.158, 9.021, 18.461], [8.976, 0.909, 12.168], [1.166, 6.846, 16.329], [8.432, 1.647, 22.704], [3.181, 6.568, 20.892], [6.683, 6.568, 20.891], [8.43, 9.336, 22.652], [8.432, 5.455, 21.179], [8.477, 7.729, 18.788], [10.182, 6.57, 20.888], [1.43, 1.645, 22.702], [1.147, 1.375, 17.481], [6.863, 1.855, 13.306], [1.529, 8.109, 18.024], [-0.111, 4.13, 18.615], [3.182, 8.042, 22.279], [4.931, 1.645, 22.703], [6.814, 7.612, 16.98], [0.421, 5.801, 14.486], [10.181, 1.319, 20.891], [1.318, 10.43, 19.058], [5.358, 8.368, 14.658], [4.932, 6.895, 22.704], [4.449, 4.217, 13.804], [6.681, 9.291, 20.695], [10.181, 4.043, 20.697], [8.24, 5.919, 15.274], [6.717, 8.957, 18.587], [8.395, 1.062, 17.192], [6.683, 8.04, 22.278], [4.802, 8.042, 18.476], [6.154, 3.711, 14.87], [4.927, 4.086, 22.652], [8.428, 4.088, 22.654], [3.168, 2.682, 14.114], [6.682, 1.318, 20.892], [10.182, 5.354, 17.081], [8.434, 6.895, 22.704], [4.931, 0.205, 21.179], [10.159, 10.44, 16.996], [1.44, 5.429, 19.116], [3.181, 4.042, 20.694], [3.16, 4.573, 18.429], [6.451, 4.02, 18.578], [1.43, 0.206, 21.176], [4.941, 5.269, 19.103], [4.931, 5.456, 21.179], [4.931, 9.336, 22.652], [8.43, 0.207, 21.178], [6.681, 4.04, 20.696], [1.563, 8.183, 15.033], [3.161, 9.327, 18.418], [1.43, 9.336, 22.65], [4.582, 3.095, 17.792], [8.402, 5.034, 18.932], [3.182, 9.29, 20.694], [10.182, 2.792, 22.28], [4.857, 7.298, 16.435], [1.431, 5.456, 21.179], [1.43, 6.895, 22.704], [6.835, 5.087, 17.003], [2.212, 0.155, 14.591], [8.442, 10.303, 19.033], [4.996, 1.0, 15.531], [9.376, 6.292, 14.276], [9.797, 2.319, 18.06], [9.186, 7.31, 13.173], [5.103, 1.228, 17.393], [1.266, 9.43, 14.297], [5.457, 5.983, 14.914], [9.811, 7.752, 16.718], [6.741, 5.082, 15.374], [8.422, 6.387, 17.226], [3.005, 5.708, 13.849], [6.814, 2.126, 18.128], [5.674, 7.111, 13.818], [3.157, 0.754, 17.506], [5.065, 2.444, 11.383], [3.124, 5.976, 16.912], [7.01, 2.46, 14.668]]}, "run_times": ["melt and quench of 2 cells with the learned potential PET-MAD, 64 runs (163 atoms): 3,108 to 7,064 s each on 4 vCPUs (AMD EPYC).", "r²SCAN relaxation, 128 runs (163 atoms): 104 to 1,560 s each on 16 vCPUs (AMD EPYC, Intel Xeon).", "HSE06 single point, 4 runs (163 atoms): 369 to 661 s each on 16 vCPUs (AMD EPYC, Intel Xeon)."]}